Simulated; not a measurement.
{"formula": "EuThPd2", "space_group": "P2_1/m", "property": "electric field gradients and quadrupole couplings", "method": {"name": "r²SCAN", "program": "our DFT code", "known_error": "In our tests on 74 crystals, none a known magnet or with a U, 83 quadrupole couplings lay typically 10% from the measured ones, but small ones can be far off, and in four salts with nearly degenerate d orbitals Fe's Mössbauer splittings were mostly 1.6 to 3 times too large."}, "notes": ["The gradients are for atoms at rest. Vzz is the tensor's principal value of largest size. A coupling is the size of eQVzz/h, for the isotope's tabulated quadrupole moment Q (Stone, IAEA, INDC(NDS)-0833, 2021). A site's number counts its element's sites in the structure's order.", "Spin–orbit coupling is left out, which can move the gradients at and beside Eu and Th. In our tests it moved some heavy elements' by next to nothing, and Bi's in Bi₂Se₃ by over half.", "We haven't compared a gradient at Eu with measurement, so the known error doesn't cover it.", "We haven't compared a gradient at Th with measurement, so the known error doesn't cover it.", "The gradients are those of the magnetic state, whose order, uneven filling of the orbitals or slight distortion can give a site a gradient or an asymmetry that the structure's symmetry forbids. Where it makes a site's atoms differ, the largest is given. An NQR line leaves out the hyperfine field of that order, which would split it.", "The remaining notes are on the crystal's structure and ground state.", "r²SCAN puts Eu's filled 4f levels too high, which narrows the gap of a compound of divalent Eu or closes it, and its volume can be 5% too small.", "r²SCAN can choose the wrong magnetic order in a metal."], "caution": "Some of these results are doubtful; see the notes after them.", "values": {"sites": {"Eu": {"Vzz_1e21_V_per_m2": 2.88, "asymmetry": 0.55, "Vzz_axis": "at 13° to its shortest bond (to Pd)", "isotope": "151Eu", "quadrupole_coupling_size_MHz": 62.8, "highest_NQR_line_MHz": 17.9}, "Th": {"Vzz_1e21_V_per_m2": -10.0, "asymmetry": 0.61, "isotope": "229Th", "quadrupole_coupling_size_MHz": 754, "highest_NQR_line_MHz": 213}, "Pd1": {"Vzz_1e21_V_per_m2": 5.22, "asymmetry": 0.52, "isotope": "105Pd", "quadrupole_coupling_size_MHz": 83.3, "highest_NQR_line_MHz": 23.8}, "Pd2": {"Vzz_1e21_V_per_m2": -4.98, "asymmetry": 0.39, "isotope": "105Pd", "quadrupole_coupling_size_MHz": 79.5, "highest_NQR_line_MHz": 23.2}}}, "structure": {"cell": {"a": 5.844, "b": 4.607, "c": 7.903, "beta": 109.77}, "sites": [["Eu", "2e", 0.2331, 0.25, 0.4362], ["Th", "2e", 0.2213, 0.25, 0.9278], ["Pd", "2e", 0.6555, 0.25, 0.2617], ["Pd", "2e", 0.6875, 0.25, 0.821]], "relaxed_in": "r²SCAN", "starting_structure": "a guess, made by putting other elements into another crystal's structure, and relaxing or resizing it with learned potentials"}, "ground_state": {"method": "r²SCAN", "program": "our DFT code", "energy_above_hull_meV_per_atom": 0, "magnetic_order": "antiferromagnetic", "kind_of_order_is_decided_in_this_method": false}, "notes_on_the_results": {"notes": ["The gradient at Pd1 and Pd2 is what is left of large parts that cancel. In our repeats of gradients over 0.3 × 10²¹ V/m² that passed our other checks, our DFT code's and VASP's sizes differed by over a quarter at 3 of 36 sites of Pd and 12 of 55 of Pt.", "At Th, Pd1 and Pd2, a coarser mesh of k-points may change the gradient by up to a quarter, or by 0.04 × 10²¹ V/m² where it is small.", "The remaining notes are on the crystal's structure and ground state.", "The magnetic order is undecided, since the lowest states are too close to rank with confidence.", "Spin–orbit coupling takes the ground state's density of states at the Fermi level from 0.77 to 0.95 per eV per atom. So large a change may come from a sharp peak, and is then unreliable."]}, "run_times": {"this_property": ["Our DFT code, r²SCAN single point with electric field gradients, 2 runs (16 atoms, spin-polarised): 3.9 min (224 k-points) and 9.0 min (480 k-points) on 16 vCPUs (Intel Xeon)."]}}